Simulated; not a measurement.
{"formula": "HfZrPd", "space_group": "P4/nmm", "property": "electric field gradients and quadrupole couplings", "method": {"name": "r²SCAN", "program": "our DFT code", "known_error": "In our tests on 74 crystals, 83 quadrupole couplings of various elements lay typically 10% from the measured ones, and within 25% four times in five, though small ones can be far off."}, "notes": ["The gradients are for atoms at rest. Vzz is the tensor's principal value of largest size. A coupling is the size of eQVzz/h, for the isotope's tabulated quadrupole moment Q (Stone, IAEA, INDC(NDS)-0833, 2021).", "Spin–orbit coupling is left out, which can move the gradients at and beside Hf. In our tests it moved some heavy elements' by next to nothing, and Bi's in Bi₂Se₃ by over half.", "The gradient at Pd is what is left of large parts that cancel. In our repeats of gradients over 0.3 × 10²¹ V/m² that passed our other checks, our DFT code's and VASP's sizes differed by over a quarter at 3 of 36 sites of Pd and 12 of 55 of Pt."], "caution": "Some of these results are doubtful; see the notes after them.", "values": {"sites": {"Hf": {"Vzz_1e21_V_per_m2": 9.49, "asymmetry": 0.0, "Vzz_axis": "along c", "isotope": "177Hf", "quadrupole_coupling_size_MHz": 774, "highest_NQR_line_MHz": 166}, "Zr": {"Vzz_1e21_V_per_m2": 2.99, "asymmetry": 0.0, "isotope": "91Zr", "quadrupole_coupling_size_MHz": 12.7, "highest_NQR_line_MHz": 3.82}, "Pd": {"Vzz_1e21_V_per_m2": -6.37, "asymmetry": 0.0, "isotope": "105Pd", "quadrupole_coupling_size_MHz": 102, "highest_NQR_line_MHz": 30.5}}}, "structure": {"origin_choice": 2, "cell": {"a": 3.301, "c": 10.806}, "sites": [["Hf", "2c", 0.25, 0.25, 0.0909], ["Zr", "2c", 0.25, 0.25, 0.4055], ["Pd", "2c", 0.25, 0.25, 0.7549]], "relaxed_in": "r²SCAN", "starting_structure": "a calculated one from the Open Quantum Materials Database"}, "ground_state": {"method": "r²SCAN", "program": "our DFT code", "energy_above_hull_meV_per_atom": 1, "magnetic_order": "none"}, "notes_on_the_results": {"notes": ["At Zr and Pd, a coarser mesh of k-points may change the gradient by up to a quarter, or by 0.04 × 10²¹ V/m² where it is small."]}, "run_times": {"this_property": ["Our DFT code, r²SCAN single point with electric field gradients (6 atoms, 3,240 k-points): 12 s on 16 vCPUs (AMD EPYC).", "Our DFT code, r²SCAN single point with electric field gradients (6 atoms, 1,568 k-points): 24 s on 4 vCPUs (AMD EPYC).", "Together these used 4.8 vCPU-minutes."]}}